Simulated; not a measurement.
{"formula": "TiFeIrAl", "space_group": "F-43m", "property": "point defect", "of": {"defect": "Si on Al's site"}, "method": {"name": "HSE06 supercell at one k-point, with the atoms held where r²SCAN left them after a search in PBEsol, and corrected for its size", "program": "VASP 6.6.1, with our DFT code for the band gap and the permittivities, and pydefect 0.10.1 for the correction"}, "notes": ["Charges from +1 to −1 were calculated, in a supercell of 64 atoms whose images lie 10.3 Å apart. There, at one mean-value k-point, away from Γ, VASP relaxed nine defect structures with PBEsol, and then, with r²SCAN, the best at each charge that the defect held. A relaxation stops, often at its first step in the second functional, once it is predicted to gain under 4 meV more in the first or 8 meV in the second, and that gain is counted. One that runs out of steps may have up to 50 meV left. The size correction (after Kumagai and Oba) uses a static permittivity of 45.", "Only the nearest neighbours are listed, so longer bonds may be left out.", "HSE06 may make the gap of a non-magnetic compound of Fe far too wide, as it does pyrite's by over 1 eV, so levels may lie nearer one edge or both than is given.", "The remaining notes are on the crystal's structure and ground state.", "In an intermetallic compound, boride, carbide or silicide of a transition metal, the gap in r²SCAN can be too wide as well as too narrow."], "caution": "Some of these results are doubtful; see the notes after them.", "values": {"host_band_gap_eV": 1.62, "stable_charges": [1, 0], "transition_levels": [{"charges": "+1/0", "above_valence_band_eV": 0.76, "below_conduction_band_eV": 0.86}]}, "structure": {"cell": {"a": 5.946}, "sites": [["Ti", "4a", 0, 0, 0], ["Fe", "4c", 0.25, 0.25, 0.25], ["Ir", "4d", 0.75, 0.75, 0.75], ["Al", "4b", 0.5, 0.5, 0.5]], "relaxed_in": "r²SCAN", "starting_structure": "a calculated one from the Open Quantum Materials Database"}, "ground_state": {"method": "r²SCAN", "program": "our DFT code", "energy_above_hull_meV_per_atom": 0, "magnetic_order": "none"}, "notes_on_the_results": {"notes": ["VASP then ran HSE06 on two of the defect's structures and on the perfect cell, with the atoms held. Those are the states that were stable in r²SCAN or might become so, and the hybrid hasn't tested any other charge. The valence-band top is the perfect cell's highest level, moved by r²SCAN's step from its k-point to the true top, and the gap of 1.6 eV is HSE06's by our DFT code. These values leave out spin–orbit coupling, which narrows the ground state's gap by 0.02 eV.", "As the Fermi level rises through the gap, the defect's charge goes from +1 to 0. (+1/0) lies 0.76 eV above the valence-band top and 0.86 eV below the conduction-band bottom. No negative state was found to be stable in the gap.", "Counting from the valence-band top, the study from r²SCAN's energies, in the same gap, has (+1/0) shallow, under 0.01 eV from the conduction-band bottom by a hydrogen-like model.", "At a charge of +1, it has 4 Fe at 2.54 Å, 4 Ir at 2.55 Å and 6 Ti at 2.98 Å, where Al had 4 Fe at 2.57 Å, 4 Ir at 2.57 Å and 6 Ti at 2.97 Å. At a charge of 0, with one unpaired electron and 60% of the atoms' spin on two Fe, it has 4 Fe at 2.53 Å, 4 Ir at 2.55 Å and 6 Ti at 2.98 Å, where Al had 4 Fe at 2.57 Å, 4 Ir at 2.57 Å and 6 Ti at 2.97 Å.", "At a charge of −1 the extra electrons spread widely from each of the search's usual starting structures that settled in PBEsol, whose conduction band lies too low. So three distorted starting structures were relaxed again at a k-point where that band lies 0.21 eV higher. None gave a settled structure with those electrons localised in the gap. A DX centre isn't ruled out."], "on_the_method": {"known_error": "Twenty donors' levels were 0.13 eV from measured ones on average, but the eight deeper than 0.1 eV were 0.3 off and the worst 1.2."}}, "run_times": {"this_property": ["Our DFT code, r²SCAN single point (4 atoms, 6×6×6 k-mesh): 3 s on 4 vCPUs (AMD EPYC).", "Our DFT code, HSE06 single point with band energies (4 atoms, 7×7×7 k-mesh, bands at 1 k-point): 18 s on 16 vCPUs (Intel Xeon).", "Our DFT code, r²SCAN single point with band energies (4 atoms, 7×7×7 k-mesh, bands at 4 k-points): 3 s on 4 vCPUs (AMD EPYC).", "Our DFT code, r²SCAN DFPT Γ-point phonons, permittivity and Born charges with their ground state (4 atoms, 9×9×9 k-mesh, 14×14×14 k-mesh for the density and further k-points of its own for the field's response): 46 s on 4 vCPUs (AMD EPYC).", "pydefect, finite-size charge corrections, 8 runs: 1 to 2 s each on 4 vCPUs (AMD EPYC), summing to 12 s.", "Its runs, timed or not, include those on the perfect crystal, and the semilocal search for the defect's structures."]}}